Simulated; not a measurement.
{"formula": "Si", "space_group": "P6_3/mmc", "property": "refractive index and optical absorption", "method": {"name": "r²SCAN by independent particles, moved to HSE06's gap, without excitons, local fields, phonons or spin–orbit coupling", "program": "dft", "known_error": "In our tests on 54 crystals with direct gaps over 1.2 eV, it missed the refractive index measured below the gap by 3% on average, while Abbe numbers were about a quarter too high, and absorption near the edge was often only half the measured."}, "notes": ["The onsets share the error of HSE06's gap. In our tests on 150 semiconductors to which it gave 1 to 4 eV, HSE06 missed the measured gap by 0.3 eV on average, and was up to about 1 eV too narrow in ionic ones.", "The remaining notes are on the crystal's structure and ground state.", "A crystal with this formula and space group has been made, but this one began from another, predicted structure, and needn't have the same arrangement of atoms.", "The gap in r²SCAN is typically 20 to 30% too narrow, by our tests."], "caution": "Some of these results are doubtful; see the notes after them.", "structure": {"cell": {"a": 10.374, "c": 16.983}, "sites": [["Si", "4e", 0, 0, 0.1817], ["Si", "4f", "1/3", "2/3", 0.1804], ["Si", "6h", 0.5348, 0.0696, 0.25], ["Si", "6h", 0.7977, 0.5954, 0.25], ["Si", "12k", 0.1235, 0.247, 0.6386], ["Si", "12k", 0.4579, 0.9158, 0.1353], ["Si", "24l", 0.0499, 0.3306, 0.0645]], "relaxed_in": "r²SCAN", "starting_structure": "a calculated one from the Alexandria database"}, "values": {"refractive_index_at_long_wavelengths": 3.03, "electronic_permittivity": 9.16, "refractive_index_at_589_nm": 3.38, "refractive_index_at_589_nm_by_polarisation": {"across c": 3.38, "along c": 3.4}, "birefringence_at_long_wavelengths": 0.012, "birefringence_at_589_nm": 0.021, "abbe_number": null, "onset_of_direct_absorption_at_1_per_μm_eV": 2.45, "onset_above_band_gap_eV": 0.47, "onset_of_direct_absorption_at_10_per_μm_eV": 3.06, "direct_absorption_at_589_nm_per_μm": 0.085, "efficiency_of_an_ideal_solar_cell_0.5_μm_thick_by_direct_absorption_percent": 12.5}, "measured": ["Measured on Si (Fd-3m): electronic permittivity 12.1.", "Measured on Si (Fd-3m): electronic permittivity 11.8 (square of refractive index, optical refractive index).", "Measured on Si (diamond, Fd-3m): refractive index 3.4 (300 K).", "Measured on Si (Fd-3m): refractive index 3.5 (mid-infrared).", "Measured on Si (Fd-3m): refractive index 3.5 (at 1300 nm).", "Measured on Si (Fd-3m): refractive index 3.49 (average index).", "Measured on Si (Fd-3m): refractive index 3.42 (at 4000 nm).", "Measured on Si (Fd-3m): refractive index 3.42 (infrared).", "Measured on Si (diamond, Fd-3m): refractive index 3.4975 (at 1350 nm).", "Measured on Si (Fd-3m): refractive index 3.44 (bulk).", "Measured on Si (Fd-3m): refractive index 3.45 (300 K)."], "ground_state": {"method": "r²SCAN", "program": "dft", "energy_above_hull_meV_per_atom": 85, "magnetic_order": "none"}, "notes_on_the_results": {"notes": ["Every transition is moved up by 0.48 eV, which makes the least direct gap 1.98 eV, as in HSE06. That is also its band gap.", "The transition across r²SCAN's least direct gap, at Γ, is forbidden or nearly so: its Kane energy 2|p|²/m is under 0.01 eV. The first transition at that point whose mean Kane energy is 1 eV or more lies 1.00 eV higher.", "Direct absorption that is under 1 per μm, but can still matter in a thick piece, begins at the least direct gap of 1.98 eV.", "Some polarisation reaches 1 per μm at 2.38 eV, and at 2.49 eV all of them do, a spread of 0.11 eV. By axis, it is first reached at 2.49 eV across c and 2.38 eV along c.", "Up to 9 eV, the mean ε₂, smoothed by 0.1 eV, has a peak of 31 at 5.0 eV.", "Light of 589 nm lies above the direct gap, so the index there is the real part of a complex one, which we haven't tested and which can change fast with the wavelength. The mean index rises by 0.3496 from 656 to 486 nm, for an Abbe number of 6.8, which doesn't count, since the crystal absorbs at or near those wavelengths.", "Sunlight (AM1.5G) offers 15.1 mA/cm² above the band gap of 1.98 eV, of which a film 500 nm thick on a mirror, with no reflection at its front, absorbs 8.1. With only the radiative loss of a perfect absorber with that gap, a film's efficiency would be 12.5%.", "The remaining notes are on the crystal's structure and ground state.", "Another structure of this formula, a measured one (COD 4104917) in space group Fd-3m, lies 85 meV per atom below the crystal."]}, "run_times": {"this_property": ["HSE06 single point with band energies (68 atoms, 4 k-points, bands at 4 k-points): 85 s on 32 vCPUs (AMD EPYC).", "r²SCAN single point with independent-particle optics (68 atoms, 18 k-points, 427 bands, k·p interpolation between the k-points): 96 s on 16 vCPUs (AMD EPYC).", "r²SCAN single point with independent-particle optics (68 atoms, 18 k-points, 1 k-point for the optics, 97 empty bands): 35 s on 16 vCPUs (AMD EPYC).", "Together these used 80 vCPU-minutes."]}}